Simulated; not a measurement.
{"material": "amorphous In₈₈Ga₆Si₆ oxide", "nominal_atomic_percent": {"Ga": 2.37, "In": 34.78, "O": 60.47, "Si": 2.37}, "how_its_cells_were_made": "The learned potential PET-MAD-S 1.6 cooled 6 melts of about 100 atoms (starting temperature 3100 to 3500 K) at 68 to 220 K/ps, with its pressure corrected to DFT's, to 45% of their starting temperature, and then to 300 K in a few ps. VASP, in r²SCAN+rVV10 without spin, then relaxed each glass's atoms and volume at 0 K. Springs kept the hot anions from pairing. So fast a quench leaves more disorder than a real glass has, and the composition may really crystallise or unmix.", "cell": "Number 2 of 6. One cell's values scatter about the glass's.", "atoms_in_the_cell": {"Ga": 2, "In": 34, "O": 60, "Si": 3}, "structure": {"method": "A learned potential's quench, last relaxed in r²SCAN+rVV10 by our DFT code.", "cubic_cell_side_angstrom": 10.91, "positions_angstrom": {"Ga": [[4.76, 3.7, 0.71], [1.17, 1.59, 5.88]], "In": [[10.13, 1.52, 9.7], [10.61, 4.09, 7.05], [3.52, 10.48, 4.79], [3.22, 0.33, 7.85], [7.53, 2.47, 1.34], [1.21, 8.11, 2.74], [4.95, 5.72, 8.85], [0.83, 4.49, 3.26], [5.75, 0.98, 9.69], [5.85, 9.12, 7.08], [6.22, 7.96, 3.69], [0.36, 9.47, 0.02], [9.23, 2.69, 4.04], [2.41, 3.65, 8.82], [8.73, 10.2, 1.94], [3.91, 2.63, 3.42], [2.99, 6.15, 0.72], [8.56, 1.21, 6.94], [3.13, 8.84, 9.79], [9.65, 6.42, 5.07], [7.66, 3.9, 9.26], [2.1, 6.63, 6.99], [9.15, 6.9, 1.63], [10.83, 4.18, 0.07], [0.35, 9.61, 7.74], [6.7, 0.46, 4.28], [5.36, 10.29, 1.56], [6.45, 4.74, 3.51], [2.53, 1.16, 0.07], [0.75, 0.57, 3.15], [5.7, 2.68, 6.52], [8.24, 9.62, 9.81], [10.33, 6.62, 8.89], [6.11, 6.96, 0.66]], "O": [[1.62, 10.5, 9.39], [9.31, 2.9, 8.13], [0.57, 4.83, 8.99], [9.7, 5.94, 10.82], [10.02, 8.6, 9.33], [8.3, 4.01, 2.72], [3.93, 9.29, 7.88], [1.34, 4.94, 1.29], [1.49, 7.89, 8.46], [9.67, 0.08, 8.28], [7.81, 8.39, 0.53], [1.01, 2.45, 10.17], [5.03, 6.25, 4.22], [10.33, 4.34, 4.96], [9.57, 10.84, 0.09], [7.99, 10.32, 5.79], [8.46, 8.09, 4.48], [7.47, 2.11, 5.36], [10.31, 8.68, 1.73], [6.15, 2.93, 10.57], [0.03, 6.2, 6.75], [4.16, 10.62, 10.73], [4.77, 0.55, 3.32], [5.14, 3.55, 4.82], [5.75, 3.08, 2.3], [6.62, 10.1, 8.7], [10.71, 6.47, 3.22], [6.89, 0.39, 0.48], [2.28, 1.52, 4.39], [2.66, 7.08, 5.14], [3.39, 2.54, 1.36], [6.32, 4.52, 7.51], [6.68, 5.62, 10.03], [6.99, 9.79, 2.96], [5.03, 8.31, 1.9], [10.27, 8.84, 6.1], [1.25, 0.05, 1.23], [6.82, 1.91, 8.13], [1.9, 9.76, 3.74], [9.91, 10.28, 3.84], [10.27, 1.62, 5.62], [9.03, 3.0, 10.79], [6.32, 7.09, 7.34], [3.65, 4.52, 10.24], [3.38, 5.17, 7.61], [7.27, 6.52, 2.49], [1.69, 10.82, 6.52], [8.61, 5.65, 7.89], [2.81, 6.83, 2.7], [4.84, 5.39, 1.48], [4.57, 0.83, 6.28], [4.35, 7.23, 10.19], [2.8, 4.59, 3.99], [8.24, 1.2, 2.83], [3.71, 1.87, 9.11], [1.88, 8.06, 0.48], [0.08, 2.55, 2.8], [1.47, 2.9, 7.09], [5.3, 9.3, 5.1], [7.66, 5.6, 5.41]], "Si": [[7.25, 5.8, 6.97], [9.2, 9.44, 5.05], [3.41, 6.13, 4.05]]}}, "density": {"method": "The volume that VASP's r²SCAN+rVV10 gave after the learned potential's quench.", "known_error": "It was 4% from the measured density (root mean square) in 45 oxide glasses and dense films.", "g_per_cm3": 6.51}, "thermal_conductivity": {"method": "Calculated by the harmonic theory of Allen and Feldman, in r²SCAN+rVV10 without spin, by our plane-wave PAW DFT code. That relaxed the cell's atoms again at its volume, to 0.003 eV/Å, and found its force constants by perturbation theory, at 500 eV and Γ. They were interpolated to 4×4×4 wavevectors, with the long-ranged forces of the Born charges. A mode's diffusivity sums its couplings to the others by the heat flux, and we gave that sum's delta function a Gaussian's standard deviation of 1 meV, which is four spacings of the lower half of the modes. The modes have Bose–Einstein statistics, and the structure is frozen at every temperature. Anharmonicity, the long free paths of sound waves, any electrons' heat and a film's interfaces are left out.", "known_error": "It usually reads low, and it failed its check on films. For about 55 bulk oxide glasses at room temperature, it gave a median 0.8 of the measured value, and 0.65 to 1.1 for eight in ten. About a quarter of those were measured as diffusivities, which we multiplied by our own heat capacities. For 19 oxide and nitride films the median was 0.8 too, but that range was 0.5 to 1.6, and it predicted the changes between one laboratory's films no better than assuming none. In–Zn and In–Ga–Zn oxides read 0.45 to 0.75, and no oxide of Hf or Zr could be checked. Other temperatures are nearly unchecked, and the cold values can be much lower still, as Si₃N₄'s was at 100 K.", "at_300_k_w_per_m_k": 0.774, "along_x_y_and_z_at_300_k_w_per_m_k": [0.765, 0.782, 0.775], "by_temperature_w_per_m_k": {"100 K": 0.441, "150 K": 0.577, "200 K": 0.669, "250 K": 0.731, "300 K": 0.774, "400 K": 0.824, "500 K": 0.852, "600 K": 0.868}}, "dielectric_response": {"method": "Perturbation theory in r²SCAN+rVV10 by our DFT code, on a shifted 2×2×2 mesh, with the ions' part from the harmonic modes at Γ. One soft mode can dominate that part in a cell.", "known_error": "These weren't themselves checked against measurements. In 356 oxide cells both constants were a median 2% above those of a method in VASP, whose static constant erred by about 25% against measured oxides. That one was 1.6 to 1.8 times too high for five of nine films with much La or Zr, and only 0.4 to 0.6 of the four highest measured constants, those of Nb₂O₅, SrTa₂O₆, LaLuO₃ and a bismuth borate.", "electronic_dielectric_constant": 4.26, "static_dielectric_constant": 13.5, "mean_born_charges_e": {"Ga": 2.86, "In": 3.26, "O": -2.11, "Si": 3.32}}, "notes_on_the_results": {"remarks": ["1 of the 6 melts showed Bragg peaks at first, and ended amorphous only when cooled again, faster."]}, "run_times": ["r²SCAN+rVV10 relaxation, perturbation theory with a field and Allen–Feldman sums in our DFT code (99 atoms): 661 s on 16 vCPUs (AMD EPYC)."]}